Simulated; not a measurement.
{"formula": "Y4Rh9Ge5", "space_group": "R-3m", "property": "plasma frequency and Fermi velocity", "method": {"name": "r²SCAN", "program": "The DFT code and BoltzTraP2 26.3.1", "known_error": "In our tests on 28 metals, its plasma frequencies missed the measured ones by 13% in the median and were mostly too high, most of all in the magnets Fe and FeSn, at 1.7 and 2.6 times the measured."}, "notes": ["BoltzTraP2 interpolated the bands from 540 irreducible k-points. The sums over the Fermi surface are at 300 K, without spin–orbit coupling. The plasma frequency is Drude's, unscreened. All electrons are taken to have one mean free path λ, which isn't calculated. Correlations that make electrons heavier are left out."], "structure": {"cell": {"a": 5.537, "c": 34.576}, "sites": [["Y", "6c", 0, 0, 0.3522], ["Y", "6c", 0, 0, 0.4497], ["Rh", "9d", 0.5, 0, 0.5], ["Rh", "18h", 0.1655, 0.8345, 0.7236], ["Ge", "3a", 0, 0, 0], ["Ge", "6c", 0, 0, 0.1112], ["Ge", "6c", 0, 0, 0.222]], "relaxed_in": "r²SCAN", "starting_structure": "a calculated one from the Materials Cloud three-dimensional crystals database, as copied in the data set Massive Atomic Diversity"}, "values": {"plasma_frequency_eV": 3.37, "rms_fermi_velocity_1e5_m_per_s": 3.99, "resistivity_times_mean_free_path_1e-16_ohm_m2": 19.7, "lowest_plasma_frequency_eV": 2.21, "highest_plasma_frequency_eV": 4.92, "resistivity_times_mean_free_path_along_best_axis_1e-16_ohm_m2": 10.8, "resistivity_times_mean_free_path_along_worst_axis_1e-16_ohm_m2": 33.7}, "ground_state": {"method": "r²SCAN", "program": "dft", "energy_above_hull_meV_per_atom": 13, "magnetic_order": "none"}, "notes_on_the_results": {"notes": ["The plasma frequency is 2.21 eV in the ab plane and 4.92 along c, with a root mean square of 3.37.", "The resistivity times λ is 33.7 × 10⁻¹⁶ Ω m² in the ab plane and 10.8 along c, with a harmonic mean of 19.7."]}, "run_times": {"this_property": ["r²SCAN single point with band energies, 7 runs (18 atoms, 196 k-points): from 11 s (bands at 42 k-points) to 73 s (bands at 540 k-points) on 16 vCPUs, summing to 3.9 min.", "BoltzTraP2, band interpolation and Boltzmann transport, 4 runs (18 atoms, 8 bands): from 3 s (42 irreducible k-points) to 4 s (540 irreducible k-points) on 4 vCPUs (Intel Xeon), summing to 13 s.", "Together these used 62 vCPU-minutes."]}}